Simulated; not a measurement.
{"material": "amorphous SiO₂/largely crystalline HfO₂ with an oxide layer of 50% Al and 50% Ce, at 10.9×10¹⁴ cations/cm²", "family": "thinner and thicker dipole layers between amorphous silica and largely crystalline hafnia", "design": {"dopant": "Al", "codopant": "Ce", "share": 50, "cations": 12}, "added_cations_1e14_per_cm2": {"Al": 5.44, "Ce": 5.44}, "method": "Learned potentials made this structure. NEP89 quenched the two films, and PET-MAD relaxed them, and then, with every mass set to 25 u, melted the middle of the stack at 5000 K, held it at 3200 K for 4.5 ps, cooled it to 1400 K in 9 ps and then to 100 K, and relaxed it. r²SCAN at 500 eV (PAW, Γ point, dipole correction) then relaxed it for up to 12 steps, towards 0.12 eV/Å. Atoms tagged 0 stayed where the potentials put them, and those tagged 2 moved as one body. The undoped stacks' and crystalline oxides' values were calculated beforehand in the DFT code, with the same PAW files. A threshold shift is the vacuum step of a blank, which is the same stack with a layer of HfO₂, less this stack's. The blank's layer has as many cations as this one. What HSE06 adds to the blank is taken from a blank with eight. No cell was tested for whether bonds still join the silica to the hafnia.", "check_against_measurements": "At this dose the method failed its check. With La, Al and Y, mean shifts from the blank were 0.37 V off, where predicting no shift gives 0.29, though the three came out in the measured order. From the stack with no layer, which wasn't the check's zero, they were 0.20 V off. The measured values were interpolated or scaled from other doses, and the other elements and quantities are unchecked at this one. Measured with Al alone, in other stacks: +40 mV for each 10¹⁴/cm² (Suarez-Segovia et al., IEEE Electron Device Letters), and +0.12 V for 0.56 nm of its oxide (Zheng et al., IEEE Transactions on Electron Devices, 2022). No measured shift was compared for Ce.", "limits": "There is no silicon channel, gate metal or fixed charge, and the layer was put at the interface by hand. The potentials have no explicit long-range electrostatics. PET-MAD's energies favour large dipoles more than r²SCAN's do, so it probably exaggerates differences between layers. The slab's free faces can set its gap. The melt's height is fixed by an assumed volume for each oxide, which the added thickness mostly repeats.", "note": "This is one small glass. Its step scatters from glass to glass by 0.6 to 1.2 V, depending on the layer, so only the mean of many is a prediction. A state's shares are as the DFT code divides it among the atoms, and another division would give other shares.", "zero_of_the_shifts": "The blank only adds HfO₂ to HfO₂, which should shift nothing, yet its vacuum step lies 0.41 ± 0.05 V from that of the stack with no layer, for an unknown cause. So the zero of these shifts is unsure by about that much, and those from the blank were mostly more negative than the measured ones.", "threshold_shift_of_all_cells_V": {"mean": -0.475, "standard_error": 0.065, "cells": 122, "mean_from_the_stack_with_no_layer": -0.058}, "r2SCAN": {"vacuum_step_hafnia_less_silica_eV": -0.832, "slab_gap_eV": 0.558, "highest_filled_state_shares": {"O": 0.93, "Si": 0.0, "Hf": 0.03, "Ce": 0.03, "Al": 0.0}, "lowest_empty_state_shares": {"O": 0.03, "Si": 0.0, "Hf": 0.0, "Ce": 0.96, "Al": 0.0}, "threshold_shift_V": -0.917, "largest_force_left_eV_per_angstrom": 0.26, "dopants": {"Al": {"effective_coordination_number": 4.17, "oxygen_bond_angstrom": 1.796, "share_of_its_oxygens_on_Si": 0.32, "share_of_its_oxygens_on_Hf": 0.41}, "Ce": {"effective_coordination_number": 5.18, "oxygen_bond_angstrom": 2.258, "share_of_its_oxygens_on_Si": 0.21, "share_of_its_oxygens_on_Hf": 0.55}}, "Si_O_Si_bridges": 43, "oxygens_on_one_Si": 10, "O_O_bonds": 0}, "structure_from_the_learned_potentials": {"cell_angstrom": [10.5, 10.5, 30.0], "elements": "O Si O O O Si Si Si Si O O Si O O O O Si O O O O O O Si O Si O O O O O Si O O O O Si O O Si O O Si O Si Si O O O Si Si Si Si O Si Si O Si O O O Si Si O O O O O O O O O O Hf O O O Hf Hf Hf O O O Hf O O O O Hf Hf Hf Hf O Hf Hf O O O O O Hf Hf O O O Hf Hf Hf O O O O O O O Hf O O O O O O O Hf O O Hf Hf Hf O O Hf O O O O Hf O O O O O O Hf O Ce O O Ce O Al Al O Al O O Al O O O O O Al O Ce O Ce Ce Al O O O Ce O O O O", "tags": "100111011111110000011000110101110111101010111000010100011101000001110001222211122121211111112122112221212221222211121112211212122111221122112212111111111111111111111111111111111", "positions_angstrom": [[5.543, 5.445, 12.88], [4.524, 10.298, 5.749], [1.972, 4.996, 6.295], [3.271, 0.167, 9.556], [1.727, 1.605, 17.351], [5.92, 1.482, 12.261], [3.104, 3.962, 6.865], [1.728, 4.112, 13.168], [5.232, 9.24, 11.232], [0.205, 7.299, 10.715], [9.32, 6.113, 12.77], [1.055, 1.249, 12.372], [1.271, 0.116, 11.183], [7.124, 4.743, 10.763], [4.598, 0.019, 7.387], [3.506, 0.895, 5.086], [0.924, 6.164, 6.76], [7.426, 4.479, 6.142], [9.435, 8.549, 8.459], [1.275, 2.881, 12.198], [5.579, 0.332, 11.192], [1.912, 10.171, 6.69], [0.801, 6.593, 8.329], [9.848, 1.529, 6.093], [0.754, 7.958, 13.167], [0.22, 6.724, 12.252], [3.828, 8.836, 5.525], [7.56, 1.399, 12.215], [4.62, 3.964, 6.198], [3.305, 4.26, 13.515], [5.969, 6.324, 9.021], [10.03, 7.226, 9.249], [3.237, 8.404, 8.043], [5.557, 2.978, 11.902], [7.73, 7.646, 14.369], [7.165, 10.02, 14.498], [2.879, 10.479, 11.114], [7.57, 10.186, 7.342], [8.211, 4.715, 15.148], [2.565, 8.672, 6.569], [8.519, 9.444, 12.263], [9.697, 3.078, 6.5], [5.727, 4.535, 11.568], [6.148, 8.524, 12.347], [7.417, 8.883, 13.356], [2.15, 1.126, 5.969], [9.974, 0.565, 7.406], [9.91, 5.659, 6.376], [6.497, 2.114, 6.729], [4.79, 5.119, 9.009], [7.138, 0.727, 6.159], [8.689, 0.382, 11.499], [8.919, 4.444, 6.848], [8.658, 4.427, 8.466], [4.135, 9.626, 8.672], [7.481, 5.411, 9.305], [5.274, 8.938, 9.622], [4.282, 5.526, 13.935], [6.092, 4.233, 8.344], [9.891, 1.244, 12.235], [2.488, 2.455, 6.864], [8.942, 10.105, 8.224], [6.124, 3.7, 6.801], [1.508, 7.546, 6.086], [8.492, 1.073, 5.314], [8.569, 6.58, 9.533], [8.732, 0.196, 9.849], [1.261, 5.464, 12.443], [3.309, 4.565, 8.33], [6.03, 0.002, 5.213], [0.724, 1.404, 5.236], [4.481, 4.838, 10.55], [3.593, 2.714, 23.096], [5.343, 3.83, 23.378], [0.097, 5.241, 22.896], [5.337, 5.201, 24.847], [3.365, 6.832, 19.291], [7.116, 0.201, 20.704], [6.858, 5.62, 20.768], [7.096, 1.248, 24.487], [7.094, 10.491, 22.905], [8.832, 1.357, 21.011], [1.842, 10.451, 24.859], [5.482, 2.843, 19.452], [7.091, 7.965, 23.088], [5.298, 9.392, 21.164], [1.76, 9.326, 21.216], [0.469, 7.106, 19.304], [0.03, 0.309, 17.385], [3.606, 0.283, 20.733], [0.188, 5.488, 20.828], [1.911, 2.843, 19.09], [3.582, 5.241, 22.896], [8.824, 2.943, 19.503], [8.847, 3.829, 23.381], [8.84, 5.204, 24.848], [1.873, 1.404, 20.678], [10.455, 9.658, 19.143], [8.849, 10.452, 24.857], [5.344, 10.452, 24.861], [5.341, 9.082, 23.388], [3.537, 5.433, 20.865], [3.59, 10.49, 22.904], [3.444, 6.889, 13.948], [0.096, 2.714, 23.098], [3.587, 6.492, 24.481], [1.844, 3.832, 23.384], [0.076, 0.329, 20.796], [0.095, 10.492, 22.9], [0.09, 7.966, 23.091], [5.347, 2.394, 24.907], [1.836, 7.645, 24.911], [9.155, 4.042, 21.235], [5.199, 6.745, 21.206], [5.37, 1.378, 20.953], [3.595, 1.245, 24.487], [5.242, 4.114, 21.238], [8.676, 7.296, 17.667], [7.09, 9.055, 19.267], [1.846, 2.394, 24.914], [5.342, 7.642, 24.909], [3.66, 4.107, 19.243], [5.669, 0.267, 16.631], [7.089, 6.495, 24.477], [7.292, 2.336, 15.404], [7.086, 5.24, 22.892], [5.143, 8.043, 19.524], [8.842, 9.082, 23.384], [0.096, 1.243, 24.488], [0.311, 4.309, 19.157], [3.369, 9.321, 19.287], [9.081, 8.133, 19.43], [7.098, 2.715, 23.094], [8.837, 7.644, 24.908], [7.16, 1.583, 19.147], [1.857, 4.086, 21.186], [1.84, 9.082, 23.384], [3.589, 7.965, 23.097], [5.771, 3.754, 17.455], [6.036, 6.291, 18.933], [1.84, 5.202, 24.858], [8.845, 2.395, 24.914], [8.875, 9.332, 21.219], [0.09, 6.496, 24.481], [3.373, 1.9, 15.42], [3.562, 10.488, 17.038], [1.028, 3.701, 14.642], [3.248, 1.126, 12.199], [9.265, 2.63, 14.36], [3.645, 9.12, 11.628], [2.003, 7.947, 20.002], [6.306, 0.922, 15.157], [10.045, 1.623, 15.801], [7.329, 3.788, 16.52], [7.128, 4.032, 19.676], [1.41, 9.544, 16.7], [3.312, 0.834, 14.004], [2.182, 6.669, 16.659], [8.727, 6.547, 20.634], [10.447, 1.688, 19.044], [5.275, 1.152, 13.729], [4.886, 5.314, 15.424], [1.975, 2.788, 15.958], [10.276, 6.588, 15.406], [7.134, 8.763, 16.773], [1.44, 0.803, 13.868], [0.201, 5.711, 17.223], [4.195, 5.516, 17.399], [8.797, 6.229, 14.423], [3.477, 9.784, 14.933], [2.092, 4.063, 17.19], [8.69, 10.033, 17.03], [1.912, 8.042, 14.923], [5.101, 8.228, 17.397], [1.884, 6.643, 21.277], [3.805, 1.529, 18.948], [8.759, 3.739, 17.572]]}, "structure_after_r2SCAN": {"cell_angstrom": [10.5, 10.5, 30.0], "elements": "O Si O O O Si Si Si Si O O Si O O O O Si O O O O O O Si O Si O O O O O Si O O O O Si O O Si O O Si O Si Si O O O Si Si Si Si O Si Si O Si O O O Si Si O O O O O O O O O O Hf O O O Hf Hf Hf O O O Hf O O O O Hf Hf Hf Hf O Hf Hf O O O O O Hf Hf O O O Hf Hf Hf O O O O O O O Hf O O O O O O O Hf O O Hf Hf Hf O O Hf O O O O Hf O O O O O O Hf O Ce O O Ce O Al Al O Al O O Al O O O O O Al O Ce O Ce Ce Al O O O Ce O O O O", "tags": "100111011111110000011000110101110111101010111000010100011101000001110001222211122121211111112122112221212221222211121112211212122111221122112212111111111111111111111111111111111", "positions_angstrom": [[5.631, 5.276, 12.823], [4.524, 10.298, 5.749], [1.972, 4.996, 6.295], [3.343, 0.234, 9.518], [1.837, 1.521, 17.314], [5.794, 1.532, 12.114], [3.104, 3.962, 6.865], [1.737, 4.169, 12.902], [5.188, 9.137, 11.198], [0.237, 7.451, 10.66], [9.408, 6.117, 12.647], [0.926, 1.328, 12.207], [1.334, 0.257, 11.06], [7.144, 4.77, 10.702], [4.598, 0.019, 7.387], [3.506, 0.895, 5.086], [0.924, 6.164, 6.76], [7.426, 4.479, 6.142], [9.435, 8.549, 8.459], [1.268, 2.917, 11.953], [5.714, 0.17, 11.251], [1.912, 10.171, 6.69], [0.801, 6.593, 8.329], [9.848, 1.529, 6.093], [0.798, 7.985, 13.102], [0.292, 6.786, 12.14], [3.828, 8.836, 5.525], [7.478, 1.547, 12.112], [4.62, 3.964, 6.198], [3.302, 4.257, 13.296], [6.032, 6.364, 8.873], [10.047, 7.25, 9.228], [3.237, 8.404, 8.043], [5.449, 2.933, 11.447], [7.768, 7.696, 14.236], [6.939, 10.006, 14.273], [2.936, 10.567, 11.063], [7.57, 10.186, 7.342], [8.172, 4.758, 14.888], [2.565, 8.672, 6.569], [8.389, 9.516, 12.143], [9.697, 3.078, 6.5], [5.719, 4.513, 11.42], [6.091, 8.304, 12.239], [7.318, 8.858, 13.194], [2.15, 1.126, 5.969], [9.974, 0.565, 7.406], [9.91, 5.659, 6.376], [6.497, 2.114, 6.729], [4.81, 5.187, 8.932], [7.138, 0.727, 6.159], [8.549, 0.472, 11.42], [8.919, 4.444, 6.848], [8.658, 4.427, 8.466], [4.135, 9.626, 8.672], [7.506, 5.442, 9.257], [5.252, 8.882, 9.592], [4.31, 5.476, 13.769], [6.092, 4.233, 8.344], [9.798, 1.278, 12.163], [2.488, 2.455, 6.864], [8.942, 10.105, 8.224], [6.124, 3.7, 6.801], [1.508, 7.546, 6.086], [8.492, 1.073, 5.314], [8.615, 6.577, 9.541], [8.692, 0.259, 9.791], [1.339, 5.529, 12.159], [3.309, 4.565, 8.33], [6.03, 0.002, 5.213], [0.724, 1.404, 5.236], [4.497, 5.065, 10.491], [3.62, 2.815, 22.852], [5.37, 3.932, 23.133], [0.123, 5.342, 22.651], [5.363, 5.302, 24.602], [3.333, 7.168, 19.173], [7.143, 0.354, 20.483], [6.87, 5.726, 20.569], [7.123, 1.348, 24.242], [7.121, 10.592, 22.66], [8.864, 1.49, 20.781], [1.869, 10.552, 24.614], [5.529, 3.023, 19.192], [7.118, 8.066, 22.843], [5.354, 9.539, 20.967], [1.821, 9.407, 20.897], [0.425, 7.179, 19.104], [0.058, 0.356, 17.15], [3.691, 0.497, 20.516], [0.134, 5.582, 20.627], [1.934, 2.976, 18.933], [3.608, 5.342, 22.651], [8.86, 3.063, 19.279], [8.874, 3.93, 23.136], [8.867, 5.305, 24.603], [1.865, 1.487, 20.47], [10.42, 9.743, 18.881], [8.876, 10.553, 24.612], [5.371, 10.553, 24.616], [5.368, 9.183, 23.143], [3.552, 5.601, 20.627], [3.617, 10.591, 22.659], [3.549, 6.887, 13.728], [0.123, 2.815, 22.853], [3.614, 6.594, 24.236], [1.871, 3.933, 23.139], [0.086, 0.438, 20.543], [0.122, 10.593, 22.655], [0.116, 8.067, 22.846], [5.374, 2.495, 24.662], [1.863, 7.746, 24.666], [9.124, 4.156, 21.032], [5.238, 6.901, 20.98], [5.444, 1.542, 20.735], [3.622, 1.346, 24.242], [5.252, 4.254, 20.958], [8.59, 7.499, 17.441], [7.105, 9.224, 19.014], [1.873, 2.495, 24.67], [5.368, 7.743, 24.664], [3.632, 4.416, 18.909], [5.713, 0.412, 16.475], [7.115, 6.596, 24.232], [7.465, 2.341, 15.251], [7.113, 5.341, 22.647], [5.172, 8.239, 19.331], [8.868, 9.183, 23.139], [0.122, 1.344, 24.243], [0.22, 4.408, 19.001], [3.716, 9.732, 18.943], [9.043, 8.243, 19.223], [7.124, 2.816, 22.849], [8.864, 7.745, 24.663], [7.187, 1.737, 18.916], [1.906, 4.168, 20.906], [1.866, 9.183, 23.14], [3.616, 8.066, 22.852], [5.828, 3.822, 17.232], [5.967, 6.383, 18.724], [1.867, 5.303, 24.613], [8.872, 2.496, 24.669], [8.895, 9.449, 20.975], [0.116, 6.597, 24.236], [3.198, 2.027, 15.266], [3.576, 10.703, 16.868], [0.942, 3.841, 14.331], [3.515, 1.189, 12.062], [9.297, 2.87, 14.216], [3.588, 9.139, 11.564], [1.875, 7.95, 19.885], [6.351, 1.006, 14.985], [10.409, 1.946, 15.679], [7.349, 3.835, 16.332], [7.198, 4.214, 19.392], [1.431, 9.591, 16.432], [3.328, 0.99, 13.848], [2.301, 6.648, 16.48], [8.716, 6.66, 20.417], [10.442, 1.788, 18.796], [5.287, 1.481, 13.674], [4.901, 5.283, 15.257], [1.657, 2.697, 15.777], [10.269, 6.601, 15.28], [7.148, 8.897, 16.532], [1.48, 0.887, 13.636], [0.292, 5.724, 17.053], [4.34, 5.813, 17.205], [8.838, 6.305, 14.268], [3.548, 9.917, 14.712], [1.722, 3.991, 16.987], [8.739, 10.27, 16.561], [2.096, 8.141, 14.753], [5.143, 8.21, 17.139], [1.84, 6.693, 21.127], [3.809, 1.867, 18.827], [8.821, 3.84, 17.282]]}, "run_times": ["melt and quench of 2 cells with the learned potential PET-MAD, 64 runs (177 atoms): 2,208 to 4,843 s each on 4 vCPUs (AMD EPYC, Intel Xeon).", "r²SCAN relaxation, 127 runs (177 atoms): 506 to 12,526 s each on 16 vCPUs (AMD EPYC, Intel Xeon).", "HSE06 single point, 4 runs (177 atoms): 598 to 713 s each on 16 vCPUs (AMD EPYC).", "r²SCAN relaxation, with no result as it passed its time limit: 21,604 s on 16 vCPUs (AMD EPYC)."]}